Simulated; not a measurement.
{"reaction": "[TiF₅(OH)]²⁻ + H⁺ + e⁻ ⇌ [TiF₅(H₂O)]²⁻", "what": "Reduction of Ti(IV) with 5 × fluoride, at a net charge of −2, to Ti(III), with a proton for each electron", "ligand": {"name": "fluoride", "as_a_neutral_molecule": "HF", "SMILES_without_its_movable_protons,_and_with_its_donors_numbered": "[F-:1]"}, "about": "An equilibrium in water at 25 °C and infinite dilution, of the sort that decides what wet etches, cleans and polishes dissolve and keep in solution. A complex here has one central atom, and is given in its lowest form found, with whatever number of bound waters that has. Ions and ligands are crossed to fill series, so many of these species would really precipitate, polymerise or react further, or form too slowly to be seen, and none of that is considered.", "series": ["Reduction of M(IV) with 5 × fluoride, at a net charge of −2, to M(III), with a proton for each electron", "Reduction of Ti(IV) with 5 × L, at a net charge of −2, to Ti(III), with a proton for each electron", "Reduction of Ti(IV) with n × fluoride, at a net charge of −2, to Ti(III), with a proton for each electron", "Reduction of Ti(IV) with 5 × fluoride, at a net charge of q, to Ti(III), with a proton for each electron"], "method": {"solvent": "There are two models of the water, both inside a continuum. The fuller one gives each solute 12 explicit outer waters, beyond any that are bound to its centre. The other has no outer waters. The continuum has no hydrogen bonds, and hydrates small or highly charged ions too weakly, so without outer waters a reaction that neutralises charge is often too favourable by many powers of ten.", "structures": "The learned potential OrbMol-v2, with a cheap continuum and corrections from DFT, searched the number of bound waters, the donors, the protons' places, the shape and the conformation. The lowest forms were then relaxed in B3LYP-D4 by PySCF, in C-PCM water with SMD's radii, with def2-SVP on H to F, def2-TZVP on heavier atoms (less the main groups' f functions), and diffuse functions on N, chalcogens and halogens. They were ranked by their free energy in ωB97M-V, the main method, less 8 kJ/mol for each bound water, which is our estimate of its gain from outer waters. The lowest was given outer waters, as were any close second and any likely form with one or two more bound waters, which may last only among outer ones. The lowest of those was then taken, by that method and the potential's vibrations, or by DFT's own where those were in doubt. It's used in every method. The model with no outer waters uses the form from which that cluster was begun, which needn't be its own lowest. Except under its clusters, a species is described below as it is with no outer waters.", "outer_waters": "The learned potential searched about 250 arrangements of the outer waters on that form, and B3LYP-D4 relaxed the whole of the likeliest cluster in which the solute keeps its protons and ligands. Its vibrations are from one-sided differences of DFT's forces, less the potential's estimate of their anharmonic error. A solute X has the chemical potential of X(H₂O)₁₂, less that of (H₂O)₁₂ at a twelfth of the liquid's concentration. One minimum so stands for the liquid's many arrangements. Bound waters may come off as it relaxes, which leaves more than 12 outer ones, and those further ones are subtracted at water's own chemical potential. The solute's conformation isn't searched again among the waters, so it may keep an inner hydrogen bond that they would really open. A free ligand, or an ion with only water's ligands, usually has the mean of two or three independent searches. Any CCSD(T) value with outer waters is ωB97M-V's, plus what CCSD(T) changes in the reaction without them, in which each proton is for this counted as H₃O⁺ less H₂O. There is none if a species has another form among the waters.", "free_energies": "All methods share the terms for nuclear motion: a rigid rotor with B3LYP-D4's unscaled harmonic vibrations, from differences of its forces, with Grimme's free-rotor entropy for modes under about 100 cm⁻¹. Small imaginary wavenumbers, which waters' nearly free turns often give, count as real. The terms include the spin's multiplicity and the symmetry number, which for a complex and its clusters is that of its donors on the nearest ideal polyhedron, halved if it's chiral and its ligand isn't. A linear complex has the whole molecule's, if that is larger. Other forms, conformers and orbital degeneracy aren't counted. Solutes are at 1 mol/L, and water is the pure liquid.", "stand_ins": "So it searched again, with a closed-shell element standing in for the centre, for the forms and outer waters of [TiF₅(OH)]²⁻, and for the forms and outer waters of [TiF₅(H₂O)]²⁻. DFT relaxed both results with the real element, and the second was taken if it was clearly lower or a new form.", "energies": "Final energies are single points by PySCF, in the def2-TZVPD basis with density fitting, in SMD's continuum of water at 25 °C, with SMD18's radii for Br and I and at least 2 Å for each metal. Elements past Kr have def2's scalar-relativistic core potentials, and there is no other relativity, no spin–orbit coupling and no counterpoise correction. The second continuum is C-PCM, with 1.2 times the van der Waals radii (1.32 Å for H, and at least 2.4 Å for metals) and no surface tensions. The values in a vacuum are on the same structures. There most ions with two or more negative charges don't bind their last electrons, which only the basis holds in. Open shells are unrestricted. Several fillings of the centre's open shell were tried where its levels lie close.", "water": "With outer waters, a water molecule's chemical potential is the step from (H₂O)₁₂ to (H₂O)₁₃, by the means of about 16 searches of each. Without them, it's that of one molecule in the continuum, at 55.34 mol/L.", "electrons": "The electron is at the standard hydrogen electrode, with H₂ gas at 1 bar calculated in the same method.", "properties": "Charges, spins and Wiberg's bond orders are of ωB97M-V's orbitals in SMD, in intrinsic atomic orbitals that are built on the free atoms' Hartree–Fock orbitals. The frontier levels are that calculation's too, where the lowest empty one is often a diffuse state, and the dipole is about the centre of mass.", "tests": "Of 464 species that were searched again with twice the starts, 13 came out over 14 kJ/mol lower with outer waters, which is 2.5 powers of ten in a constant, and 13 as much higher. The largest fall was 25 kJ/mol. Of 925 searches of outer waters on ions that had several, 1 ended over 25 kJ/mol above their middle one, or the lower of two. Such a stray is left out, but wouldn't be noticed in a complex with a ligand, which nearly always has only one. In 189 reactions with no outer waters, ωB97M-V/def2-QZVPPD was 2.9 kJ/mol from the main method on average (4.2% of their free energies' mean size). In 189 reactions with no outer waters, ωB97M-V by Psi4 was 0.9 kJ/mol from the main method on average (1.3% of their free energies' mean size).", "runs": "The runs below include those on rival forms, whose warnings needn't apply to the forms that are used."}, "results": [{"model": "with 12 outer waters", "equation": "[TiF₅(OH)]²⁻ + H⁺ + e⁻ ⇌ [TiF₅(H₂O)]²⁻", "known_error": "Against 76 potentials that were measured, or follow from measured constants, ωB97M-V's values with 12 outer waters were 0.20 V off on average (34% of their mean size), with a mean error of +0.12. The other methods' average misses were: PBE0-D3(BJ) 0.19, r²SCAN-D4 0.31, CCSD(T) 0.08 (on 12). Between like-charged cases that differ only in the ion or the ligand, the 104 changes were off by 35% of their measured mean size, and 96% of the 83 of 0.2 V or more had the right sign. Within one oxidation state, the 46 changes were off by 14% of their measured mean size, and 100% of the 35 of 0.2 V or more had the right sign. The check of ωB97M-V, whose marks were 0.3 V, 50% and 85%, was passed. For the 2 with this case's charges, the mean error was −0.12. Too few have this ion or this ligand to give an error for those.", "scatter": "Independent searches of one solute's outer waters scatter by about 6 kJ/mol, which here is a standard deviation of about 0.08 in the value.", "standard potential against the hydrogen electrode, in V": {"ωB97M-V": -0.06, "PBE0-D3(BJ)": -0.26, "r²SCAN-D4": -0.79}, "agreement": "The 3 methods agree in sign, and span 0.73. They share the structures and the model of the water, whose errors aren't in that spread."}, {"model": "with no outer waters", "equation": "[TiF₅(OH)]²⁻ + H⁺ + e⁻ ⇌ [TiF₅(H₂O)]²⁻", "known_error": "Against 76 potentials that were measured, or follow from measured constants, ωB97M-V's values with no outer waters were 0.47 V off on average (83% of their mean size), with a mean error of +0.43. The other methods' average misses were: PBE0-D3(BJ) 0.36, r²SCAN-D4 0.27, LC-ωPBE-D3(BJ) 0.44, CCSD(T) 0.29 (on 12). Between like-charged cases that differ only in the ion or the ligand, the 104 changes were off by 29% of their measured mean size, and 99% of the 83 of 0.2 V or more had the right sign. Within one oxidation state, the 46 changes were off by 18% of their measured mean size, and 100% of the 35 of 0.2 V or more had the right sign. The check of ωB97M-V, whose marks were 0.3 V, 50% and 85%, was missed. For the 2 with this case's charges, the mean error was −0.19. Too few have this ion or this ligand to give an error for those.", "standard potential against the hydrogen electrode, in V": {"ωB97M-V": -0.48, "PBE0-D3(BJ)": -0.67, "r²SCAN-D4": -1.24, "LC-ωPBE-D3(BJ)": -0.39}, "agreement": "The 4 methods agree in sign, and span 0.85, or 177% of ωB97M-V's value. They share the structures and the model of the water, whose errors aren't in that spread.", "in_another_continuum": {"ωB97M-V in C-PCM": -0.48}}], "change_per_unit_of_pH_V": -0.059, "free_energy's_parts_kJ_per_mol, with H₂ as the reductant": {"ωB97M-V energy in a vacuum": 101.5, "ωB97M-V SMD solvation": -76.5, "B3LYP-D4 nuclear motion, with spin and symmetry": 21.5, "total with no outer waters": 46.5, "ωB97M-V change to the model with outer waters": -40.5, "total with 12 outer waters": 6.0}, "species": [{"species": "[TiF₅(OH)]²⁻", "spin": "singlet", "coordination_number": 6, "shape": "octahedral", "opposite_each_other": ["F and F", "F and F", "F and OH"], "bonds_to_the_centre": [{"donor": "F", "B3LYP-D4_lengths_Å": [1.882, 1.892, 1.897, 1.897, 1.916], "ωB97M-V_bond_orders": [0.63, 0.61, 0.6, 0.6, 0.57]}, {"donor": "OH", "B3LYP-D4_lengths_Å": [1.917], "ωB97M-V_bond_orders": [0.76]}], "ωB97M-V_charges_e": {"Ti": 1.63, "F, on average": -0.62, "OH": -0.52}, "most_positive_proton": {"on": "O", "ωB97M-V_charge_e": 0.384, "B3LYP-D4_bond_length_Å": 0.969}, "ωB97M-V_levels_eV": {"highest filled": -10.53, "lowest empty": 0.939}, "ωB97M-V_dipole_D": 2.33, "ωB97M-V_SMD_solvation_energy_kJ_per_mol": -870.4, "B3LYP-D4_zero_point_energy_kJ_per_mol": 57.3, "symmetry_number": 4, "searched": {"relaxations by the learned potential": 704, "constitutions ranked by DFT": 12, "forms that DFT began to relax": 12}, "B3LYP-D4_harmonic_wavenumbers_cm⁻¹": "132 140 148 213 258 263 266 269 275 292 415 431 480 491 503 577 611 3809", "B3LYP-D4_atoms_Å": "Ti 0.000 0.000 0.000; F 0.460 1.780 -0.399; F 0.071 0.399 1.854; F -0.392 -1.807 0.399; F -1.866 0.425 0.076; F -0.252 -0.348 -1.848; O 1.860 -0.458 -0.070; H 2.074 -1.389 0.093", "its_clusters_with_outer_waters": [{"hydrogen_bonds_given_to_the_outer_waters": 1, "hydrogen_bonds_taken_from_them": 8, "ωB97M-V_charge_on_them_e": -0.36, "B3LYP-D4_bonds_to_the_centre_Å": {"F": [1.846, 1.879, 1.934, 1.939, 1.964], "OH": [1.856]}, "ωB97M-V_chemical_potential_less_that_with_no_outer_waters_kJ_per_mol": -21.6}], "the_first_cluster's_B3LYP-D4_atoms_Å": "Ti 0.000 0.000 0.000; F 0.620 1.722 -0.239; F 0.001 0.233 1.950; F -0.787 -1.745 0.309; F -1.812 0.672 0.056; F -0.181 -0.280 -1.850; O 1.717 -0.699 0.077; H 1.966 -1.549 0.506; O 4.793 -2.962 -0.110; H 3.978 -3.086 0.432; H 5.022 -3.850 -0.424; O 1.062 2.449 3.135; H 0.919 2.315 4.084; H 0.681 1.649 2.714; O 0.460 -3.914 -0.688; H 0.794 -3.513 -1.528; H -0.106 -3.201 -0.318; O 0.969 -2.091 3.279; H 0.085 -2.516 3.200; H 0.812 -1.213 2.878; O 3.535 -1.248 -1.893; H 4.072 -1.885 -1.364; H 2.895 -0.891 -1.228; O 1.225 -2.452 -2.916; H 0.648 -1.704 -2.658; H 2.122 -2.129 -2.671; O 2.382 -3.197 1.192; H 1.713 -3.592 0.585; H 1.895 -2.910 2.004; O -0.824 -6.324 -1.000; H -0.363 -5.458 -0.879; H -0.440 -6.902 -0.325; O 5.013 0.754 -3.060; H 4.498 0.020 -2.642; H 5.537 0.321 -3.750; O -2.241 -0.259 3.522; H -2.967 -0.062 2.887; H -1.434 -0.004 3.029; O -1.667 -2.864 2.665; H -1.430 -2.571 1.761; H -1.992 -2.032 3.080; O -4.037 0.268 1.449; H -4.447 -0.554 1.141; H -3.254 0.397 0.862"}, {"species": "[TiF₅(H₂O)]²⁻", "spin": "doublet", "spins_tried": ["doublet"], "ωB97M-V_⟨S²⟩": 0.751, "coordination_number": 6, "shape": "octahedral", "opposite_each_other": ["F and F", "F and F", "F and H₂O"], "bonds_to_the_centre": [{"donor": "F", "B3LYP-D4_lengths_Å": [1.926, 1.928, 1.971, 2.009, 2.009], "ωB97M-V_bond_orders": [0.55, 0.55, 0.49, 0.42, 0.42]}, {"donor": "H₂O", "B3LYP-D4_lengths_Å": [2.291], "ωB97M-V_bond_orders": [0.22]}], "ωB97M-V_charges_e": {"Ti": 1.44, "F, on average": -0.71, "H₂O": 0.11}, "ωB97M-V_spin_on_the_centre": 0.94, "most_positive_proton": {"on": "O", "ωB97M-V_charge_e": 0.424, "B3LYP-D4_bond_length_Å": 0.971}, "ωB97M-V_levels_eV": {"highest filled": -6.617, "lowest empty": 0.879}, "ωB97M-V_dipole_D": 9.33, "ωB97M-V_SMD_solvation_energy_kJ_per_mol": -946.9, "B3LYP-D4_zero_point_energy_kJ_per_mol": 84.4, "symmetry_number": 4, "searched": {"relaxations by the learned potential": 352, "constitutions ranked by DFT": 6, "forms that DFT began to relax": 18}, "other_forms": [{"form": "[TiF₅]²⁻", "spin": "doublet", "shape": "trigonal bipyramidal", "donors": {"F": 5}, "free_energy_above_it_with_no_outer_waters_kJ_per_mol": {"ωB97M-V": 7.8, "PBE0-D3(BJ)": -0.4, "r²SCAN-D4": 6.0, "LC-ωPBE-D3(BJ)": 1.3}}], "B3LYP-D4_harmonic_wavenumbers_cm⁻¹": "76 106 124 126 159 186 198 215 222 229 248 362 366 414 434 476 491 508 1578 3759 3832", "B3LYP-D4_atoms_Å": "Ti 0.000 0.000 0.000; F -0.378 -1.922 0.216; F -0.958 0.088 -1.764; F 0.995 0.093 1.742; F 1.668 -0.281 -0.924; F -1.608 0.573 0.893; O 0.434 2.235 -0.249; H 0.525 2.544 -1.165; H 1.231 2.551 0.205", "its_clusters_with_outer_waters": [{"hydrogen_bonds_given_to_the_outer_waters": 2, "hydrogen_bonds_taken_from_them": 9, "ωB97M-V_charge_on_them_e": -0.4, "B3LYP-D4_bonds_to_the_centre_Å": {"F": [1.897, 1.992, 1.994, 1.997, 2.032], "H₂O": [2.183]}, "ωB97M-V_chemical_potential_less_that_with_no_outer_waters_kJ_per_mol": -62.2}], "the_first_cluster's_B3LYP-D4_atoms_Å": "Ti 0.000 0.000 0.000; F -0.313 -1.962 0.201; F -0.992 -0.007 -1.773; F 0.882 0.125 1.781; F 1.648 -0.212 -0.915; F -1.730 0.348 0.929; O 0.209 2.167 -0.159; H -0.508 2.662 -0.638; H 0.331 2.589 0.722; O -2.052 -0.597 3.490; H -1.503 -0.052 4.072; H -1.912 -0.221 2.596; O 0.495 2.658 2.565; H -0.482 2.723 2.635; H 0.668 1.694 2.443; O -0.694 -2.963 2.690; H -0.506 -2.646 1.778; H -1.164 -2.203 3.093; O -2.763 -2.872 -0.569; H -3.355 -2.143 -0.296; H -1.868 -2.556 -0.316; O -1.682 3.356 -1.700; H -2.444 2.744 -1.622; H -1.211 3.005 -2.492; O -3.403 1.096 -1.919; H -3.922 0.645 -1.221; H -2.524 0.643 -1.880; O -4.170 -0.509 0.241; H -3.317 -0.185 0.610; H -4.811 -0.443 0.965; O -2.303 2.685 2.216; H -2.864 2.419 2.960; H -2.173 1.862 1.698; O -4.244 0.946 -4.497; H -4.899 1.649 -4.624; H -3.991 0.999 -3.538; O -0.330 1.848 -3.594; H -0.567 1.105 -2.988; H -0.845 1.687 -4.421; O -1.894 1.398 -5.831; H -1.989 2.206 -6.358; H -2.777 1.269 -5.398; O 2.374 1.261 -3.124; H 1.479 1.532 -3.422; H 2.187 0.724 -2.326"}], "run_times": ["a search by a learned potential (OrbMol-v2, with a cheap continuum), with single points by B3LYP-D4 in C-PCM water in PySCF, 2 runs (3 to 11 atoms): 18 to 67 s each on 8 vCPUs (AMD EPYC).", "relaxation of the likeliest forms by B3LYP-D4 in C-PCM water, in PySCF, 3 runs (3 to 8 atoms): 17 to 131 s each on 4 vCPUs (AMD EPYC).", "a search by a learned potential (OrbMol-v2, with a cheap continuum), with single points and forces by B3LYP-D4 in C-PCM water in PySCF, 2 runs (9 to 11 atoms): 119 to 153 s each on 8 vCPUs (AMD EPYC).", "a search by a learned potential (OrbMol-v2, with a cheap continuum and a closed-shell stand-in for the centre), with single points by B3LYP-D4 in C-PCM water in PySCF (11 atoms): 66 s on 8 vCPUs (AMD EPYC).", "a search by a learned potential (OrbMol-v2, with a cheap continuum and a closed-shell stand-in for the centre), with single points and forces by B3LYP-D4 in C-PCM water in PySCF, 2 runs (9 to 11 atoms): 103 to 128 s each on 8 vCPUs (AMD EPYC, Intel Xeon).", "relaxation of the likeliest forms by B3LYP-D4 in C-PCM water, in PySCF, 3 runs (9 to 11 atoms): 204 to 730 s each on 8 vCPUs (AMD EPYC).", "vibrations by B3LYP-D4 in C-PCM water, in PySCF, 5 runs (2 to 9 atoms): 5 to 233 s each on 4 vCPUs (AMD EPYC, Intel Xeon).", "def2-TZVPD single points in PySCF, in four functionals in SMD water, and in ωB97M-V also in C-PCM and a vacuum, 7 runs (2 to 9 atoms): 5 to 249 s each on 4 vCPUs (AMD EPYC).", "a search for forms with more bound waters by a learned potential (OrbMol-v2, with a cheap continuum), with single points by B3LYP-D4 in C-PCM water in PySCF (11 atoms): 32 s on 8 vCPUs (AMD EPYC).", "a search of outer waters by a learned potential (OrbMol-v2, with a cheap continuum), 2 runs (44 to 45 atoms): 540 to 821 s each on 32 vCPUs (AMD EPYC, Intel Xeon).", "relaxation with outer waters by B3LYP-D4 in C-PCM water, in PySCF, 4 runs (44 to 45 atoms): 468 to 4,030 s each on 16 vCPUs (AMD EPYC).", "a search of outer waters by a learned potential (OrbMol-v2, with a cheap continuum), with a closed-shell stand-in for the centre, 2 runs (44 to 45 atoms): 895 to 1,170 s each on 32 vCPUs (AMD EPYC).", "vibrations with outer waters by B3LYP-D4 in C-PCM water, in PySCF, 3 runs (44 to 45 atoms): 1,361 to 1,885 s each on 32 vCPUs (AMD EPYC, Intel Xeon).", "def2-TZVPD single points in PySCF, in three functionals in SMD water, 2 runs (44 to 45 atoms): 1,007 to 1,363 s each on 16 vCPUs (AMD EPYC).", "relaxation by B3LYP-D4 in C-PCM water, in PySCF (2 atoms): 17 s on 4 vCPUs (AMD EPYC)."]}